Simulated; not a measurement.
{"formula": "Ag2SiSe3", "space_group": "Cc", "property": "infrared spectrum", "method": {"name": "r²SCAN+rVV10, from the harmonic vibrations at Γ and the Born charges, with the response to a field in r²SCAN", "program": "dft", "known_error": "In our tests of r²SCAN on 200 measured infrared and Raman lines of 41 crystals, half of the frequencies were within 1.6% and nine in ten within 7%, soft ones worst, but no intensity was compared with a measurement."}, "notes": ["By symmetry, the optical modes are 16A′ + 17A″, seen in both Raman and infrared spectra.", "Only a few kinds of bond are examined in naming a mode's motion, so it may also stretch others.", "The lines are at their harmonic, transverse frequencies. Stability away from Γ wasn't calculated. Intensities are areas, averaged over directions and for a mole of the formula as it's written. A relative one has the largest as 100. Brackets give the direction of the field that is absorbed. Only the main shares of the kinetic energy are given.", "The remaining notes are on the crystal's structure and ground state.", "r²SCAN+rVV10 puts Cu's and Ag's filled d levels too high, so such a compound's gap is typically 0.6 to 1.1 eV too narrow, and can close."], "caution": "Some of these results are doubtful; see the notes after them.", "structure": {"cell": {"a": 6.525, "b": 12.855, "c": 6.593, "beta": 91.05}, "sites": [["Ag", "4a", 0.1171, 0.1327, 0.1661], ["Ag", "4a", 0, 0.2659, 0.5], ["Si", "4a", 0.5052, 0.0734, 0.5328], ["Se", "4a", 0.1658, 0.439, 0.3517], ["Se", "4a", 0.1146, 0.2755, 0.8966], ["Se", "4a", 0.1638, 0.0666, 0.5377]], "relaxed_in": "r²SCAN+rVV10", "starting_structure": "a calculated one from the Open Quantum Materials Database"}, "values": {"infrared_active_lines": 33, "strongest_line_cm-1": 460, "its_intensity_km_per_mol": 320, "total_intensity_km_per_mol": 1157, "highest_polar_longitudinal_frequency_cm-1": 479, "lines": [{"frequency_cm-1": 38, "symmetry": "A″ (∥ b)", "relative_intensity": 0, "raman_active": true, "kinetic_energy": "Ag 87%"}, {"frequency_cm-1": 46, "symmetry": "A′ (⊥ b)", "relative_intensity": 1, "raman_active": true, "kinetic_energy": "Ag 80%, Se 19%"}, {"frequency_cm-1": 49, "symmetry": "A″ (∥ b)", "relative_intensity": 0, "raman_active": true, "kinetic_energy": "Ag 83%, Se 16%"}, {"frequency_cm-1": 52, "symmetry": "A″ (∥ b)", "relative_intensity": 0, "raman_active": true, "kinetic_energy": "Ag 68%, Se 31%"}, {"frequency_cm-1": 55, "symmetry": "A′ (⊥ b)", "relative_intensity": 0, "raman_active": true, "kinetic_energy": "Ag 63%, Se 36%"}, {"frequency_cm-1": 60, "symmetry": "A′ (⊥ b)", "relative_intensity": 3, "raman_active": true, "kinetic_energy": "Ag 72%, Se 25%"}, {"frequency_cm-1": 69, "symmetry": "A′ (⊥ b)", "relative_intensity": 2, "raman_active": true, "kinetic_energy": "Se 47%, Ag 46%"}, {"frequency_cm-1": 74, "symmetry": "A″ (∥ b)", "relative_intensity": 1, "raman_active": true, "kinetic_energy": "Ag 72%, Se 23%"}, {"frequency_cm-1": 84, "symmetry": "A′ (⊥ b)", "relative_intensity": 2, "raman_active": true, "kinetic_energy": "Ag 86%"}, {"frequency_cm-1": 85, "symmetry": "A″ (∥ b)", "relative_intensity": 3, "raman_active": true, "kinetic_energy": "Se 62%, Ag 29%"}, {"frequency_cm-1": 92, "symmetry": "A′ (⊥ b)", "relative_intensity": 2, "raman_active": true, "kinetic_energy": "Se 46%, Ag 45%"}, {"frequency_cm-1": 93, "symmetry": "A″ (∥ b)", "relative_intensity": 1, "raman_active": true, "kinetic_energy": "Ag 73%, Se 26%"}, {"frequency_cm-1": 112, "symmetry": "A″ (∥ b)", "relative_intensity": 2, "raman_active": true, "kinetic_energy": "Se 48%, Ag 46%"}, {"frequency_cm-1": 114, "symmetry": "A′ (⊥ b)", "relative_intensity": 0, "raman_active": true, "kinetic_energy": "Se 93%"}, {"frequency_cm-1": 124, "symmetry": "A″ (∥ b)", "relative_intensity": 1, "raman_active": true, "kinetic_energy": "Se 82%, Ag 15%"}, {"frequency_cm-1": 131, "symmetry": "A′ (⊥ b)", "relative_intensity": 0, "raman_active": true, "kinetic_energy": "Se 79%"}, {"frequency_cm-1": 141, "symmetry": "A″ (∥ b)", "relative_intensity": 2, "raman_active": true, "kinetic_energy": "Se 84%"}, {"frequency_cm-1": 145, "symmetry": "A′ (⊥ b)", "relative_intensity": 0, "raman_active": true, "kinetic_energy": "Se 61%, Ag 36%"}, {"frequency_cm-1": 145, "symmetry": "A″ (∥ b)", "relative_intensity": 4, "raman_active": true, "kinetic_energy": "Se 80%, Ag 17%"}, {"frequency_cm-1": 158, "symmetry": "A′ (⊥ b)", "relative_intensity": 5, "raman_active": true, "kinetic_energy": "Se 73%, Ag 26%"}, {"frequency_cm-1": 164, "symmetry": "A″ (∥ b)", "relative_intensity": 0, "raman_active": true, "kinetic_energy": "Se 80%, Ag 15%"}, {"frequency_cm-1": 170, "symmetry": "A′ (⊥ b)", "relative_intensity": 0, "raman_active": true, "kinetic_energy": "Se 87%"}, {"frequency_cm-1": 191, "symmetry": "A″ (∥ b)", "relative_intensity": 1, "raman_active": true, "kinetic_energy": "Se 96%"}, {"frequency_cm-1": 196, "symmetry": "A′ (⊥ b)", "relative_intensity": 10, "raman_active": true, "kinetic_energy": "Se 71%, Ag 28%"}, {"frequency_cm-1": 206, "symmetry": "A″ (∥ b)", "relative_intensity": 5, "raman_active": true, "kinetic_energy": "Se 67%, Ag 33%"}, {"frequency_cm-1": 214, "symmetry": "A′ (⊥ b)", "relative_intensity": 3, "raman_active": true, "kinetic_energy": "Se 91%"}, {"frequency_cm-1": 220, "symmetry": "A″ (∥ b)", "relative_intensity": 0, "raman_active": true, "kinetic_energy": "Se 95%"}, {"frequency_cm-1": 320, "symmetry": "A′ (⊥ b)", "relative_intensity": 90, "raman_active": true, "kinetic_energy": "Si 75%, Se 25%", "motion": "stretches Si–Se"}, {"frequency_cm-1": 374, "symmetry": "A″ (∥ b)", "relative_intensity": 47, "raman_active": true, "kinetic_energy": "Si 87%", "motion": "stretches Si–Se"}, {"frequency_cm-1": 394, "symmetry": "A″ (∥ b)", "relative_intensity": 46, "raman_active": true, "kinetic_energy": "Si 83%, Se 17%", "motion": "stretches Si–Se"}, {"frequency_cm-1": 413, "symmetry": "A′ (⊥ b)", "relative_intensity": 14, "raman_active": true, "kinetic_energy": "Si 83%, Se 17%", "motion": "stretches Si–Se"}, {"frequency_cm-1": 444, "symmetry": "A″ (∥ b)", "relative_intensity": 9, "raman_active": true, "kinetic_energy": "Si 82%, Se 17%", "motion": "stretches Si–Se"}, {"frequency_cm-1": 460, "symmetry": "A′ (⊥ b)", "relative_intensity": 100, "raman_active": true, "kinetic_energy": "Si 84%, Se 16%", "motion": "stretches Si–Se"}]}, "ground_state": {"method": "r²SCAN+rVV10", "program": "dft", "energy_above_hull_meV_per_atom": 10, "magnetic_order": "none"}, "notes_on_the_results": {"notes": ["The second strongest line, at 320 cm⁻¹, is 90% as strong as the strongest, so a small error could make them change places.", "The Born charges, as means over directions and each element's atoms, are 1.10 for Ag, 2.65 for Si and −1.62 for Se. A line's dipole needn't follow from the mean Born charges, since their principal values run from 0.61 to 1.35 for Ag and from −2.64 to −0.94 for Se.", "The remaining notes are on the crystal's structure and ground state.", "The crystal's relaxation moved far from the starting structure."]}, "run_times": {"this_property": ["r²SCAN+rVV10 finite-difference Γ-point phonons with their ground state (12 atoms, 60 k-points): 3.9 min on 16 vCPUs (AMD EPYC).", "r²SCAN DFPT permittivity and Born charges with their ground state (12 atoms, 60 k-points, 6×6×6 k-mesh for the density and further k-points of its own for the field's response): 2.2 min on 16 vCPUs (AMD EPYC).", "Together these used 99 vCPU-minutes."]}}